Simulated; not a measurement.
{"material": "amorphous Hf₅₄Nb₂₄Zr₂₂ oxide", "nominal_atomic_percent": {"Hf": 17.31, "Nb": 7.69, "O": 67.95, "Zr": 7.05}, "how_its_cells_were_made": "The learned potential PET-MAD-S 1.6 cooled 6 melts of about 102 atoms (starting temperature 3900 to 4400 K) at 85 to 270 K/ps, with its pressure corrected to DFT's, to 45% of their starting temperature, and then to 300 K in a few ps. VASP, in r²SCAN+rVV10 without spin, then relaxed each glass's atoms and volume at 0 K. Springs kept the hot anions from pairing. So fast a quench leaves more disorder than a real glass has, and the composition may really crystallise or unmix.", "cell": "Number 2 of 6. One cell's values scatter about the glass's.", "atoms_in_the_cell": {"Hf": 18, "Nb": 8, "O": 70, "Zr": 7}, "structure": {"method": "A learned potential's quench, last relaxed in r²SCAN+rVV10 by our DFT code.", "cubic_cell_side_angstrom": 10.746, "positions_angstrom": {"Hf": [[6.36, 9.39, 2.42], [6.84, 4.83, 3.67], [0.54, 8.47, 9.19], [3.16, 4.22, 8.9], [4.49, 4.73, 5.76], [10.09, 4.6, 3.69], [0.71, 1.02, 8.7], [5.03, 6.54, 0.74], [6.52, 8.04, 5.71], [8.98, 9.54, 0.34], [1.26, 6.96, 1.86], [9.37, 5.94, 6.66], [9.45, 8.41, 3.89], [8.81, 6.44, 1.03], [1.09, 3.57, 6.48], [1.64, 7.13, 6.27], [2.91, 1.93, 0.4], [5.93, 1.59, 9.78]], "Nb": [[3.43, 9.83, 7.68], [7.3, 1.91, 5.44], [8.68, 3.34, 8.61], [8.29, 1.95, 1.98], [5.16, 1.76, 2.54], [0.45, 3.7, 0.72], [8.67, 10.55, 7.67], [0.71, 10.39, 5.47]], "O": [[10.2, 10.46, 4.06], [7.5, 9.33, 6.91], [4.04, 4.85, 3.7], [7.57, 1.77, 0.28], [0.78, 1.27, 6.49], [6.94, 0.41, 8.55], [4.96, 8.66, 4.42], [0.33, 8.93, 2.14], [4.08, 2.44, 9.49], [5.93, 0.68, 5.27], [6.5, 7.14, 7.76], [3.48, 6.52, 5.68], [3.23, 6.37, 1.64], [4.86, 4.53, 7.69], [6.01, 3.47, 5.01], [4.75, 10.6, 2.9], [9.9, 7.77, 10.61], [10.68, 5.59, 0.63], [6.51, 3.14, 2.35], [9.45, 1.49, 8.56], [0.6, 3.19, 4.49], [1.51, 2.24, 2.03], [1.92, 8.08, 0.02], [7.47, 9.03, 4.09], [6.99, 0.62, 2.62], [2.91, 3.52, 5.58], [8.35, 8.26, 1.92], [6.83, 3.45, 9.35], [8.36, 2.47, 3.95], [4.67, 10.29, 9.33], [0.34, 5.57, 5.51], [9.98, 3.9, 7.26], [2.22, 10.44, 9.15], [2.47, 10.74, 1.12], [9.7, 3.65, 10.16], [8.38, 5.01, 2.37], [4.58, 5.18, 10.1], [2.19, 4.01, 10.7], [7.08, 6.26, 10.69], [8.43, 9.16, 9.15], [9.49, 0.44, 1.63], [5.02, 9.04, 7.08], [4.88, 1.04, 0.71], [1.93, 0.16, 4.02], [8.72, 0.63, 6.0], [8.52, 4.89, 4.96], [2.49, 9.36, 5.87], [1.78, 2.75, 8.25], [9.88, 3.1, 2.06], [6.87, 9.64, 0.38], [0.2, 8.47, 5.36], [8.25, 5.27, 8.25], [7.53, 2.71, 7.07], [8.55, 7.37, 5.5], [10.15, 6.66, 3.01], [4.9, 7.87, 9.93], [4.62, 8.47, 1.66], [5.96, 6.37, 2.53], [3.92, 1.86, 3.97], [10.66, 7.09, 7.73], [10.63, 9.96, 7.57], [3.87, 3.02, 1.79], [0.84, 1.89, 10.52], [2.06, 7.39, 3.67], [1.2, 4.79, 2.52], [5.96, 6.14, 5.09], [3.59, 0.64, 6.74], [10.63, 10.21, 10.09], [2.05, 5.22, 7.51], [2.27, 8.16, 7.99]], "Zr": [[3.54, 9.31, 0.11], [3.99, 6.94, 3.63], [2.51, 3.42, 3.5], [0.75, 0.13, 2.28], [4.01, 10.62, 4.8], [6.34, 8.99, 8.89], [6.29, 5.48, 8.87]]}}, "density": {"method": "The volume that VASP's r²SCAN+rVV10 gave after the learned potential's quench.", "known_error": "It was 4% from the measured density (root mean square) in 45 oxide glasses and dense films.", "g_per_cm3": 7.65}, "thermal_conductivity": {"method": "Calculated by the harmonic theory of Allen and Feldman, in r²SCAN+rVV10 without spin, by our plane-wave PAW DFT code. That relaxed the cell's atoms again at its volume, to 0.003 eV/Å, and found its force constants by perturbation theory, at 500 eV and Γ. They were interpolated to 4×4×4 wavevectors, with the long-ranged forces of the Born charges. A mode's diffusivity sums its couplings to the others by the heat flux, and we gave that sum's delta function a Gaussian's standard deviation of 1.1 meV, which is four spacings of the lower half of the modes. The modes have Bose–Einstein statistics, and the structure is frozen at every temperature. Anharmonicity, the long free paths of sound waves, any electrons' heat and a film's interfaces are left out.", "known_error": "It usually reads low, and it failed its check on films. For about 55 bulk oxide glasses at room temperature, it gave a median 0.8 of the measured value, and 0.65 to 1.1 for eight in ten. About a quarter of those were measured as diffusivities, which we multiplied by our own heat capacities. For 19 oxide and nitride films the median was 0.8 too, but that range was 0.5 to 1.6, and it predicted the changes between one laboratory's films no better than assuming none. In–Zn and In–Ga–Zn oxides read 0.45 to 0.75, and no oxide of Hf or Zr could be checked. Other temperatures are nearly unchecked, and the cold values can be much lower still, as Si₃N₄'s was at 100 K.", "at_300_k_w_per_m_k": 0.979, "along_x_y_and_z_at_300_k_w_per_m_k": [1.09, 0.863, 0.979], "by_temperature_w_per_m_k": {"100 K": 0.455, "150 K": 0.651, "200 K": 0.798, "250 K": 0.904, "300 K": 0.979, "400 K": 1.07, "500 K": 1.12, "600 K": 1.15}}, "dielectric_response": {"method": "Perturbation theory in r²SCAN+rVV10 by our DFT code, on a shifted 2×2×2 mesh, with the ions' part from the harmonic modes at Γ. One soft mode can dominate that part in a cell.", "known_error": "These weren't themselves checked against measurements. In 356 oxide cells both constants were a median 2% above those of a method in VASP, whose static constant erred by about 25% against measured oxides. That one was 1.6 to 1.8 times too high for five of nine films with much La or Zr, and only 0.4 to 0.6 of the four highest measured constants, those of Nb₂O₅, SrTa₂O₆, LaLuO₃ and a bismuth borate.", "electronic_dielectric_constant": 4.85, "static_dielectric_constant": 24.4, "mean_born_charges_e": {"Hf": 5.24, "Nb": 6.24, "O": -2.59, "Zr": 5.25}}, "notes_on_the_results": {"remarks": ["1 of the 6 melts showed Bragg peaks at first, and ended amorphous only when cooled again, faster."]}, "run_times": ["r²SCAN+rVV10 relaxation, perturbation theory with a field and Allen–Feldman sums in our DFT code (103 atoms): 807 s on 16 vCPUs (AMD EPYC)."]}